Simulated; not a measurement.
{"material": "amorphous SiO₂/largely crystalline HfO₂ with an oxide layer of 75% Sn and 25% Ce", "family": "dipole layers between amorphous silica and largely crystalline hafnia", "design": {"dopant": "Sn", "codopant": "Ce", "share": 25}, "added_cations_1e14_per_cm2": {"Ce": 1.81, "Sn": 5.44}, "method": "Learned potentials made this structure. NEP89 quenched the two films, and PET-MAD relaxed them, and then, with every mass set to 25 u, melted the middle of the stack at 5000 K, held it at 3200 K for 4.5 ps, cooled it to 1400 K in 9 ps and then to 100 K, and relaxed it. r²SCAN at 500 eV (PAW, Γ point, dipole correction) then relaxed it for up to 12 steps, towards 0.12 eV/Å. Atoms tagged 0 stayed where the potentials put them, and those tagged 2 moved as one body. The undoped stacks' and crystalline oxides' values were calculated beforehand in the DFT code, with the same PAW files. A threshold shift is the vacuum step of a blank, which is the same stack with a layer of HfO₂, less this stack's.", "check_against_measurements": "This method missed its check: for six elements, differences between mean shifts were 0.32 V off, where 0.25 was allowed and predicting no change gives 0.44. That supports a large change's direction, and not its size. The other quantities are unchecked. No measured shift was compared for Ce. No measured shift was compared for Sn.", "limits": "There is no silicon channel, gate metal or fixed charge, and the layer was put at the interface by hand. The potentials have no explicit long-range electrostatics. PET-MAD's energies favour large dipoles more than r²SCAN's do, so it probably exaggerates differences between layers. The slab's free faces can set its gap. The melt's height is fixed by an assumed volume for each oxide, which the added thickness mostly repeats.", "note": "This is one small glass. Its step scatters from glass to glass by 0.6 to 1.2 V, depending on the layer, so only the mean of many is a prediction. A state's shares are as the DFT code divides it among the atoms, and another division would give other shares.", "zero_of_the_shifts": "The blank only adds HfO₂ to HfO₂, which should shift nothing, yet its vacuum step lies 0.26 ± 0.05 V from that of the stack with no layer, for an unknown cause. So the zero of these shifts is unsure by about that much, and those from the blank were mostly more negative than the measured ones. This layer's mean shift is negative from the blank and positive from the stack with no layer, so the calculation doesn't show which way it moves a threshold.", "threshold_shift_of_all_cells_V": {"mean": -0.17, "standard_error": 0.061, "cells": 120, "mean_from_the_stack_with_no_layer": 0.108}, "r2SCAN": {"vacuum_step_hafnia_less_silica_eV": -1.109, "slab_gap_eV": 1.475, "highest_filled_state_shares": {"Si": 0.0, "O": 0.94, "Hf": 0.05, "Sn": 0.0, "Ce": 0.0}, "lowest_empty_state_shares": {"Si": 0.0, "O": 0.04, "Hf": 0.0, "Sn": 0.0, "Ce": 0.95}, "threshold_shift_V": -0.517, "largest_force_left_eV_per_angstrom": 0.067, "dopants": {"Ce": {"effective_coordination_number": 4.81, "oxygen_bond_angstrom": 2.264, "share_of_its_oxygens_on_Si": 0.1, "share_of_its_oxygens_on_Hf": 0.8}, "Sn": {"effective_coordination_number": 5.06, "oxygen_bond_angstrom": 2.023, "share_of_its_oxygens_on_Si": 0.31, "share_of_its_oxygens_on_Hf": 0.72}}, "Si_O_Si_bridges": 43, "oxygens_on_one_Si": 10, "O_O_bonds": 0}, "structure_from_the_learned_potentials": {"cell_angstrom": [10.5, 10.5, 29.0], "elements": "Si Si O O Si O O Si O Si Si Si O O O O Si Si O O O O Si O O O O O Si O Si O O O O O Si O Si O Si O O O O O O O O O Si O Si Si Si Si O Si O O O O O Si Si O O O O O O Si O O O O O O Hf O O O O O Hf O O Hf O Hf O O Hf O O O Hf Hf O Hf Hf O O Hf O O O O Hf Hf O Hf Hf Hf O O O O Hf O O O O O O O Hf O Hf Hf O O Hf O O O O Hf Hf Hf O Hf O O O O Sn O Sn O Sn Ce O O Ce O O O O O Sn Sn O O O O Sn O", "tags": "100111101110010111010010101001011010100111000111111010001110000100111010112212212112222221111121121222211212222121211112221111112122212121211122111111111111111111111111", "positions_angstrom": [[7.292, 3.837, 12.024], [10.06, 7.42, 6.194], [2.42, 7.739, 7.332], [3.708, 8.055, 9.651], [8.789, 1.358, 11.805], [0.744, 3.338, 9.5], [6.178, 5.772, 9.849], [6.4, 3.985, 6.74], [6.384, 10.133, 13.318], [3.628, 1.015, 14.486], [5.189, 10.278, 12.257], [7.18, 6.887, 5.887], [9.618, 8.591, 7.246], [4.561, 8.795, 12.063], [2.889, 2.609, 8.256], [0.894, 9.47, 9.749], [1.113, 2.583, 10.94], [7.559, 5.032, 9.351], [6.654, 5.325, 5.798], [9.879, 5.346, 11.663], [2.307, 5.9, 5.536], [6.117, 7.909, 5.157], [5.035, 5.114, 10.806], [0.992, 3.598, 6.73], [4.099, 4.201, 9.897], [8.722, 7.001, 5.328], [0.894, 6.684, 9.738], [6.251, 1.048, 8.304], [8.091, 9.01, 7.61], [5.678, 4.082, 11.88], [3.432, 8.661, 8.182], [1.964, 1.226, 10.456], [2.69, 10.256, 14.911], [0.709, 1.144, 8.178], [7.873, 3.962, 10.525], [4.889, 4.062, 7.31], [9.93, 6.346, 10.411], [2.571, 5.163, 8.011], [4.986, 8.916, 5.782], [2.103, 8.007, 11.68], [1.647, 0.263, 9.173], [10.235, 2.04, 11.628], [0.806, 8.001, 5.29], [0.138, 6.085, 6.954], [6.625, 2.439, 6.159], [4.691, 7.495, 18.996], [8.138, 1.114, 10.337], [9.904, 7.867, 11.121], [7.758, 2.397, 12.571], [8.779, 6.079, 9.321], [3.653, 7.79, 11.246], [2.778, 10.134, 8.175], [0.914, 8.114, 10.58], [1.266, 2.675, 8.065], [3.678, 4.028, 8.376], [6.469, 0.862, 6.679], [4.115, 6.235, 11.575], [8.944, 9.177, 13.613], [5.746, 0.179, 10.766], [7.447, 4.266, 7.939], [7.717, 10.283, 6.623], [4.834, 8.659, 7.388], [3.55, 8.438, 5.095], [6.913, 0.324, 9.635], [1.484, 5.181, 6.785], [7.299, 7.582, 7.373], [4.084, 0.796, 12.904], [7.635, 9.454, 9.101], [8.892, 0.026, 12.7], [5.354, 0.035, 5.754], [0.027, 8.928, 13.906], [2.321, 7.546, 5.717], [7.523, 1.039, 16.561], [7.984, 2.864, 18.179], [3.673, 4.266, 23.854], [6.118, 7.76, 23.901], [5.618, 2.265, 18.933], [6.438, 6.008, 22.089], [7.555, 0.761, 22.369], [7.766, 7.731, 20.32], [3.717, 6.005, 21.893], [0.119, 9.755, 18.676], [5.874, 3.56, 16.631], [8.972, 9.508, 21.892], [7.555, 4.26, 22.375], [8.926, 7.761, 23.85], [3.672, 0.761, 23.844], [2.306, 7.758, 22.371], [6.113, 0.756, 23.894], [7.808, 7.565, 16.79], [6.405, 6.412, 15.839], [10.39, 4.214, 16.899], [9.062, 9.295, 19.776], [7.626, 4.98, 13.163], [8.92, 0.763, 23.846], [10.431, 0.984, 15.802], [6.312, 4.282, 18.542], [10.22, 6.008, 23.478], [0.011, 2.2, 18.562], [2.306, 4.26, 22.375], [4.971, 9.506, 23.473], [6.437, 2.511, 22.087], [1.192, 9.509, 22.091], [6.649, 4.641, 15.079], [2.914, 2.85, 17.941], [6.117, 4.256, 23.905], [1.764, 5.969, 18.219], [8.965, 2.514, 21.893], [4.969, 6.007, 23.481], [2.303, 0.76, 22.374], [3.716, 2.516, 21.895], [8.925, 6.16, 19.7], [7.558, 7.758, 22.375], [3.828, 2.497, 19.79], [1.187, 6.008, 22.084], [8.139, 0.828, 20.077], [7.438, 5.996, 18.196], [4.936, 4.437, 19.996], [1.161, 3.903, 18.484], [8.924, 4.266, 23.851], [3.719, 9.506, 21.889], [1.186, 2.509, 22.084], [2.894, 0.756, 20.206], [2.461, 7.718, 20.243], [10.223, 4.503, 19.813], [4.95, 1.014, 15.433], [9.275, 2.412, 16.586], [2.423, 4.101, 20.187], [10.219, 9.508, 23.48], [0.444, 6.041, 16.172], [0.868, 7.756, 23.901], [0.862, 0.76, 23.902], [4.968, 2.509, 23.48], [4.366, 5.297, 17.66], [0.867, 4.256, 23.901], [7.694, 4.304, 20.26], [3.676, 7.759, 23.843], [1.087, 8.058, 18.572], [10.217, 2.509, 23.478], [3.598, 5.946, 19.581], [2.83, 9.092, 17.997], [3.834, 9.334, 19.686], [6.442, 9.507, 22.081], [8.966, 6.011, 21.892], [2.957, 2.468, 14.814], [1.122, 8.039, 16.37], [6.858, 0.705, 18.413], [3.513, 6.93, 14.856], [6.549, 10.352, 15.268], [8.256, 7.839, 13.015], [0.871, 9.815, 15.459], [4.184, 7.499, 16.559], [8.292, 9.295, 15.139], [2.192, 4.785, 15.784], [2.63, 4.795, 13.632], [0.629, 5.811, 14.103], [7.908, 9.283, 18.117], [5.488, 10.205, 19.322], [8.279, 3.51, 15.331], [5.973, 8.841, 16.417], [9.086, 2.768, 19.858], [9.296, 6.215, 13.372], [1.907, 3.514, 12.011], [9.728, 6.991, 17.794], [4.689, 4.416, 14.493], [10.292, 7.648, 20.14], [3.852, 3.683, 16.316], [9.025, 6.46, 15.404]]}, "structure_after_r2SCAN": {"cell_angstrom": [10.5, 10.5, 29.0], "elements": "Si Si O O Si O O Si O Si Si Si O O O O Si Si O O O O Si O O O O O Si O Si O O O O O Si O Si O Si O O O O O O O O O Si O Si Si Si Si O Si O O O O O Si Si O O O O O O Si O O O O O O Hf O O O O O Hf O O Hf O Hf O O Hf O O O Hf Hf O Hf Hf O O Hf O O O O Hf Hf O Hf Hf Hf O O O O Hf O O O O O O O Hf O Hf Hf O O Hf O O O O Hf Hf Hf O Hf O O O O Sn O Sn O Sn Ce O O Ce O O O O O Sn Sn O O O O Sn O", "tags": "100111101110010111010010101001011010100111000111111010001110000100111010112212212112222221111121121222211212222121211112221111112122212121211122111111111111111111111111", "positions_angstrom": [[7.341, 3.725, 11.966], [10.06, 7.42, 6.194], [2.42, 7.739, 7.332], [3.715, 8.035, 9.638], [8.826, 1.247, 11.77], [0.731, 3.33, 9.498], [6.242, 5.76, 9.856], [6.4, 3.985, 6.74], [6.442, 10.066, 13.286], [3.537, 0.694, 14.502], [5.229, 10.216, 12.244], [7.18, 6.887, 5.887], [9.618, 8.591, 7.246], [4.641, 8.72, 12.025], [2.889, 2.609, 8.256], [0.945, 9.464, 9.78], [1.116, 2.58, 10.94], [7.611, 5.015, 9.345], [6.654, 5.325, 5.798], [9.912, 5.324, 11.614], [2.307, 5.9, 5.536], [6.117, 7.909, 5.157], [5.097, 5.08, 10.781], [0.992, 3.598, 6.73], [4.137, 4.188, 9.882], [8.722, 7.001, 5.328], [0.945, 6.67, 9.725], [6.251, 1.048, 8.304], [8.091, 9.01, 7.61], [5.734, 4.03, 11.836], [3.432, 8.661, 8.182], [1.979, 1.235, 10.446], [2.516, 9.944, 14.69], [0.709, 1.144, 8.178], [7.934, 3.911, 10.484], [4.889, 4.062, 7.31], [9.971, 6.335, 10.378], [2.571, 5.163, 8.011], [4.986, 8.916, 5.782], [2.143, 7.943, 11.685], [1.655, 0.27, 9.173], [10.253, 1.986, 11.637], [0.806, 8.001, 5.29], [0.138, 6.085, 6.954], [6.625, 2.439, 6.159], [4.634, 7.088, 19.053], [8.195, 1.049, 10.284], [9.929, 7.856, 11.078], [7.737, 2.258, 12.493], [8.829, 6.06, 9.282], [3.689, 7.749, 11.227], [2.778, 10.134, 8.175], [0.956, 8.094, 10.578], [1.266, 2.675, 8.065], [3.678, 4.028, 8.376], [6.469, 0.862, 6.679], [4.162, 6.194, 11.537], [8.854, 8.992, 13.487], [5.764, 0.182, 10.766], [7.447, 4.266, 7.939], [7.717, 10.283, 6.623], [4.834, 8.659, 7.388], [3.55, 8.438, 5.095], [6.919, 0.306, 9.623], [1.484, 5.181, 6.785], [7.299, 7.582, 7.373], [4.09, 0.653, 12.935], [7.603, 9.421, 9.093], [8.949, -0.118, 12.624], [5.354, 0.035, 5.754], [-0.083, 8.579, 13.8], [2.321, 7.546, 5.717], [7.434, 0.668, 16.534], [7.924, 2.531, 18.109], [3.554, 3.864, 23.805], [6.0, 7.359, 23.853], [5.555, 1.873, 18.896], [6.319, 5.607, 22.041], [7.436, 0.359, 22.321], [7.663, 7.344, 20.263], [3.599, 5.604, 21.845], [0.056, 9.358, 18.659], [5.774, 3.198, 16.549], [8.853, 9.106, 21.844], [7.437, 3.858, 22.327], [8.807, 7.359, 23.802], [3.553, 0.36, 23.796], [2.188, 7.356, 22.323], [5.995, 0.354, 23.846], [7.731, 7.145, 16.773], [6.344, 5.993, 15.796], [10.468, 3.762, 16.762], [8.972, 8.901, 19.737], [7.704, 4.784, 13.161], [8.801, 0.361, 23.797], [10.341, 0.574, 15.774], [6.22, 3.894, 18.475], [10.101, 5.606, 23.43], [-0.085, 1.816, 18.545], [2.188, 3.858, 22.327], [4.853, 9.104, 23.424], [6.318, 2.109, 22.039], [1.073, 9.107, 22.043], [6.601, 4.259, 14.982], [2.856, 2.557, 17.894], [5.998, 3.854, 23.856], [1.689, 5.563, 18.216], [8.847, 2.112, 21.845], [4.85, 5.605, 23.432], [2.185, 0.359, 22.325], [3.598, 2.115, 21.846], [8.829, 5.774, 19.672], [7.44, 7.356, 22.326], [3.747, 2.1, 19.739], [1.069, 5.606, 22.036], [8.034, 0.442, 20.013], [7.361, 5.611, 18.154], [4.829, 4.034, 19.918], [1.078, 3.509, 18.484], [8.805, 3.864, 23.802], [3.601, 9.104, 21.84], [1.068, 2.107, 22.035], [2.816, 0.358, 20.131], [2.346, 7.34, 20.198], [10.107, 4.118, 19.766], [4.792, 0.484, 15.518], [9.218, 2.037, 16.537], [2.321, 3.684, 20.166], [10.1, 9.106, 23.432], [0.379, 5.663, 16.138], [0.75, 7.354, 23.852], [0.744, 0.359, 23.854], [4.85, 2.107, 23.431], [4.326, 4.984, 17.599], [0.748, 3.855, 23.853], [7.571, 3.904, 20.209], [3.557, 7.358, 23.795], [1.001, 7.657, 18.531], [10.099, 2.107, 23.429], [3.506, 5.568, 19.559], [2.809, 8.596, 17.903], [3.751, 8.924, 19.633], [6.324, 9.105, 22.033], [8.847, 5.609, 21.844], [2.894, 2.128, 14.912], [1.053, 7.664, 16.303], [6.773, 0.313, 18.364], [3.538, 6.78, 14.515], [6.462, 9.965, 15.257], [8.151, 7.661, 12.866], [0.778, 9.422, 15.373], [4.104, 7.038, 16.459], [8.24, 9.045, 15.026], [2.307, 4.761, 15.737], [2.702, 4.927, 13.538], [0.582, 5.583, 14.081], [7.852, 8.882, 18.047], [5.384, 9.797, 19.201], [8.213, 3.134, 15.3], [5.905, 8.373, 16.33], [8.973, 2.389, 19.814], [9.287, 6.118, 13.335], [1.927, 3.529, 11.966], [9.679, 6.549, 17.758], [4.636, 4.13, 14.411], [10.19, 7.253, 20.092], [3.76, 3.389, 16.24], [8.977, 6.196, 15.357]]}, "run_times": ["melt and quench of 2 cells with the learned potential PET-MAD, 64 runs (168 atoms): 2,030 to 7,468 s each on 4 vCPUs (AMD EPYC, Intel Xeon).", "r²SCAN relaxation, 128 runs (168 atoms): 374 to 7,427 s each on 16 vCPUs (AMD EPYC, Intel Xeon).", "HSE06 single point, 3 runs (168 atoms): 549 to 1,929 s each on 16 vCPUs (AMD EPYC, Intel Xeon)."]}